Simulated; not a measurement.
{"formula": "BaSr2Cu2", "space_group": "P4/mbm", "property": "relaxed structure and formation energy", "method": {"name": "r²SCAN", "program": "dft", "known_error": "On alloys and other crystals with few anions or none in our tests, it missed measured formation enthalpies by 0.05 eV per atom and volumes by 1.5% on average. Its competing phases and elements may have used any of our builds. Put on one zero, their energies agreed within 0.13 meV per atom in nine of ten, but about one magnetic run in fifty ended in another state."}, "notes": ["A learned potential took the relaxation's first steps, and DFT finished it. No distortion of lower symmetry was looked for, except any that an order of spins or orbitals brings, so the crystal may be unstable against one.", "The hull is built from a list of measured and predicted phases of these elements, in the same method. Most of those were relaxed by a learned potential and then loosely by DFT, which in a few left the potential's cell as it was.", "In our tests the cohesive energies of 22 transition metals missed by 0.4 eV per atom on average, and a compound carries its elements' errors in proportion.", "The states at the Fermi level are averaged over about 0.1 eV.", "The formation energy is relative to bcc Ba, fcc Sr (ferromagnetic in r²SCAN, unlike the real metal; the moments lower that metal by about 8 meV per Sr atom) and fcc Cu.", "Our list of phases has no other structure of this formula, so none was compared."], "values": {"formation_energy_eV_per_atom": 0.039, "energy_above_hull_meV_per_atom": 102, "cohesive_energy_eV_per_atom": 2.64, "band_gap_eV": 0.0, "states_at_fermi_level_per_eV_per_atom": 0.58, "unenhanced_sommerfeld_coefficient_mJ_per_K2_per_mol_of_atoms": 1.36, "density_g_per_cm3": 4.41, "volume_Å3_per_atom": 33.1, "magnetic_order": "none", "dimensions_of_bonding": 3, "is_polar": false, "nearest_neighbours_Å": {"Cu–Cu": 2.41, "Sr–Cu": 3.3, "Ba–Cu": 3.41}, "neighbours": {"Ba": "4 Cu at 3.41 Å and 8 Sr at 3.92 Å [distorted cuboctahedron]", "Sr": "6 Cu (4 at 3.30 and 2 at 3.64 Å), 1 Sr at 3.85 Å and 4 Ba at 3.92 Å", "Cu": "1 Cu at 2.41 Å, 6 Sr (4 at 3.30 and 2 at 3.64 Å) and 2 Ba at 3.41 Å"}, "lowest_mixture_of_other_formulas": [{"formula": "SrCu", "space_group": "P6_3/mmc", "share_of_atoms": 0.747, "formation_energy_eV_per_atom": -0.076, "structure_is_from": "the Materials Project"}, {"formula": "Ba13Sr2", "space_group": "P-1", "share_of_atoms": 0.2, "formation_energy_eV_per_atom": -0.022, "structure_is_from": "Alexandria"}, {"formula": "BaCu", "space_group": "P6_3/mmc", "share_of_atoms": 0.053, "formation_energy_eV_per_atom": -0.039, "structure_is_from": "the Materials Project"}], "energy_above_that_mixture_meV_per_atom": 102}, "structure": {"cell": {"a": 8.318, "c": 4.783}, "sites": [["Ba", "2a", 0, 0, 0], ["Sr", "4h", 0.1638, 0.6638, 0.5], ["Cu", "4g", 0.3974, 0.8974, 0]], "relaxed_in": "r²SCAN", "before_relaxation": {"source": "a calculated one from the Alexandria database", "space_group": "P4/mbm", "cell": {"a": 8.401, "c": 4.737}, "sites": [["Ba", "2a", 0, 0, 0], ["Sr", "4h", 0.1648, 0.6648, 0.5], ["Cu", "4g", 0.3953, 0.8953, 0]]}}, "notes_on_the_results": {"notes": ["No lower state came from starting with parallel spins. The first, coarse run had moments, which died in the relaxation."]}, "run_times": {"relaxation_and_ground_state": ["The learned potential PET-MAD, first guess at the structure, which DFT may not use (10 atoms): 9 s on 4 vCPUs (AMD EPYC).", "r²SCAN single point, 5 runs (10 atoms): from 16 s (90 k-points, light settings) to 36 s (252 k-points) on 4 vCPUs, summing to 2.0 min.", "r²SCAN relaxation, 2 runs (10 atoms, 128 k-points, spin-polarised, 4 steps): 14 to 18 s each on 16 vCPUs (AMD EPYC).", "r²SCAN single point with band energies (10 atoms, 128 k-points, bands at 98 k-points): 14 s on 16 vCPUs (AMD EPYC).", "Together these used 21 vCPU-minutes."]}}